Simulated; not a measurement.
{"formula": "InAlO3", "space_group": "Pnma", "property": "effective masses", "method": {"name": "r²SCAN without spin–orbit coupling or phonons, as the bare bands' conductivity masses, averaged over each edge's carriers at 300 K", "program": "The DFT code and BoltzTraP2 26.3.1", "known_error": "We have no test on bands as narrow as its holes', whose masses depend strongly on the functional, and whose real carriers often hop as small polarons, while in our tests the electrons' masses of 12 semiconductors were 8% off HSE06's."}, "notes": ["A carrier's mass is the harmonic mean over directions.", "The distance to the next band is the least at one k-point, among the states within 0.1 eV of the edge.", "The remaining notes are on the crystal's structure and ground state.", "The gap in r²SCAN is typically 20 to 30% too narrow, by our tests."], "caution": "The crystal's structure or ground state is in some doubt; see the notes after the results.", "values": {"electron_mass_mₑ": 0.31, "electron_masses_by_direction_mₑ": {"along c": 0.29, "along b": 0.31, "along a": 0.33}, "electron_density_of_states_mass_mₑ": 0.3, "effective_density_of_conduction_states_at_300_K_per_cm3": 4.2e+18, "conduction_bottom_at": "Γ", "distance_to_the_next_conduction_band_eV": 2.25, "hole_mass_mₑ": 3.3, "hole_masses_by_direction_mₑ": {"along c": 2.7, "along b": 3.5, "along a": 3.8}, "hole_density_of_states_mass_mₑ": 5.1, "effective_density_of_valence_states_at_300_K_per_cm3": 2.9e+20, "valence_top_at": "Γ", "distance_to_the_next_valence_band_eV": 0.0}, "structure": {"cell": {"a": 5.243, "b": 7.387, "c": 5.054}, "sites": [["In", "4c", 0.0562, 0.25, 0.4817], ["Al", "4a", 0, 0, 0], ["O", "4c", 0.4557, 0.25, 0.6113], ["O", "8d", 0.2006, 0.5587, 0.6973]], "relaxed_in": "r²SCAN", "starting_structure": "a calculated one from the Open Quantum Materials Database"}, "ground_state": {"method": "r²SCAN", "program": "dft", "energy_above_hull_meV_per_atom": 47, "magnetic_order": "none"}, "notes_on_the_results": {"notes": ["The remaining notes are on the crystal's structure and ground state.", "Another structure of this formula, one from the Materials Project in space group P6_3/mmc, lies 15 meV per atom below the crystal."]}, "run_times": {"this_property": ["r²SCAN single point with band energies, 6 runs (20 atoms, 75 k-points): from 7 s (bands at 60 k-points) to 13 s (bands at 320 k-points) on 16 vCPUs (AMD EPYC), summing to 58 s.", "r²SCAN single point with band energies (20 atoms, 75 k-points, bands at 1 k-point): 8 s on 4 vCPUs (AMD EPYC).", "BoltzTraP2, band interpolation and Boltzmann transport (20 atoms, 9 bands, 599 irreducible k-points): 34 s on 4 vCPUs (AMD EPYC).", "Together these used 18 vCPU-minutes."]}}